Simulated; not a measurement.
{"formula": "La3PdPt2Pb3", "space_group": "P-62m", "property": "Bader charges", "method": {"name": "r²SCAN, with Bader's analysis of the density", "program": "our DFT code", "known_error": "In our tests on over 100 crystals, our DFT code's and VASP's mean charges of an element differed by 0.01 e in the median, and by about 0.3 e at most, in perchlorates, where our DFT code's match a calculation with all the electrons."}, "notes": ["A Bader charge is not an oxidation state: in a salt it's usually smaller, and in an alloy it also counts how the atoms share the space.", "Our own script averages the atoms' charges, and gives any maximum of the density on a bond between two like atoms of a non-metal or metalloid to those atoms.", "Electrons between the atoms, as in an electride, count as an atom's unless the density has a maximum there.", "The values leave out spin–orbit coupling."], "structure": {"cell": {"a": 7.879, "c": 4.189}, "sites": [["La", "3f", 0.4137, 0, 0], ["Pd", "1a", 0, 0, 0], ["Pt", "2d", "1/3", "2/3", 0.5], ["Pb", "3g", 0.7488, 0, 0.5]], "relaxed_in": "r²SCAN", "starting_structure": "a calculated one from the Open Quantum Materials Database"}, "values": {"mean_charges_e": {"La": 1.52, "Pd": -0.77, "Pt": -1.51, "Pb": -0.26}, "mean_basin_volumes_Å3": {"La": 22.2, "Pd": 21.2, "Pt": 28.4, "Pb": 26.9}}, "ground_state": {"method": "r²SCAN", "program": "our DFT code", "energy_above_hull_meV_per_atom": 0, "magnetic_order": "none"}, "run_times": {"this_property": ["Our DFT code, r²SCAN single point with Bader charges (9 atoms, 588 k-points): 65 s on 4 vCPUs (Intel Xeon)."]}}